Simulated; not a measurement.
{"formula": "Ti2AlSn", "space_group": "I-4m2", "property": "Bader charges", "method": {"name": "r²SCAN, with Bader's analysis of the density", "program": "our DFT code", "known_error": "In our tests on over 100 crystals, our DFT code's and VASP's mean charges of an element differed by 0.01 e in the median, and by about 0.3 e at most, in perchlorates, where our DFT code's match a calculation with all the electrons."}, "notes": ["A Bader charge is not an oxidation state: in a salt it's usually smaller, and in an alloy it also counts how the atoms share the space.", "Our own script averages the atoms' charges, and gives any maximum of the density on a bond between two like atoms of a non-metal or metalloid to those atoms.", "Electrons between the atoms, as in an electride, count as an atom's unless the density has a maximum there.", "The values leave out spin–orbit coupling."], "values": {"mean_charges_e": {"Ti": 0.92, "Al": -0.47, "Sn": -1.37}, "mean_basin_volumes_Å3": {"Ti": 12.8, "Al": 18.7, "Sn": 26.2}}, "structure": {"cell": {"a": 3.966, "c": 8.983}, "sites": [["Ti", "2a", 0, 0, 0], ["Ti", "2c", 0, 0.5, 0.25], ["Al", "2b", 0, 0, 0.5], ["Sn", "2d", 0, 0.5, 0.75]], "relaxed_in": "r²SCAN", "starting_structure": "a calculated one from the Alexandria database"}, "ground_state": {"method": "r²SCAN", "program": "our DFT code", "energy_above_hull_meV_per_atom": 68, "magnetic_order": "none"}, "run_times": {"this_property": ["Our DFT code, r²SCAN single point with Bader charges (4 atoms, 3,200 k-points): 23 s on 4 vCPUs (AMD EPYC)."]}}